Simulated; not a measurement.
{"formula": "BeGeBr4", "space_group": "Cmcm", "property": "effective masses", "method": {"name": "r²SCAN+rVV10 without spin–orbit coupling or phonons, as the bare bands' conductivity masses, averaged over each edge's carriers at 300 K", "program": "The DFT code and BoltzTraP2 26.3.1", "known_error": "In our tests against HSE06 with spin–orbit coupling, r²SCAN's mean masses were 8% off for the electrons of 12 semiconductors and 13% off for the holes of nine, which were mostly too light."}, "notes": ["The layers lie in the ab plane.", "A carrier's mass is the harmonic mean over directions.", "The distance to the next band is the least at one k-point, among the states within 0.1 eV of the edge.", "Coordinates of k are in the reciprocal axes of the conventional cell.", "The remaining notes are on the crystal's structure and ground state.", "The gap of a halide in r²SCAN+rVV10 is typically 25 to 35% too narrow, by our tests."], "values": {"electron_mass_mₑ": 0.53, "electron_masses_by_direction_mₑ": {"along a": 0.21, "along c": 1.3, "along b": 8.5}, "electron_mass_within_layers_mₑ": 0.41, "electron_density_of_states_mass_mₑ": 1.9, "effective_density_of_conduction_states_at_300_K_per_cm3": 6.8e+19, "conduction_bottom_at": "near k = (0.57, 0.01, 0)", "distance_to_the_next_conduction_band_eV": 0.06, "hole_mass_mₑ": 0.88, "hole_masses_by_direction_mₑ": {"along a": 0.31, "along c": 8.8, "along b": 11}, "hole_mass_within_layers_mₑ": 0.61, "hole_density_of_states_mass_mₑ": 6.5, "effective_density_of_valence_states_at_300_K_per_cm3": 4.2e+20, "valence_top_at": "near k = (0.57, 0, 0.39)", "distance_to_the_next_valence_band_eV": 0.0}, "structure": {"cell": {"a": 8.994, "b": 8.17, "c": 9.333}, "sites": [["Be", "4c", 0, 0.1126, 0.25], ["Ge", "4c", 0, 0.5131, 0.25], ["Br", "8f", 0, 0.2846, 0.0633], ["Br", "8g", 0.1891, 0.9545, 0.25]], "relaxed_in": "r²SCAN+rVV10", "starting_structure": "a calculated one from the Alexandria database"}, "ground_state": {"method": "r²SCAN+rVV10", "program": "dft", "energy_above_hull_meV_per_atom": 60, "magnetic_order": "none"}, "run_times": {"this_property": ["r²SCAN+rVV10 single point with band energies, 6 runs (12 atoms, 32 k-points): from 4 s (bands at 36 k-points) to 16 s (bands at 320 k-points) on 16 vCPUs (Intel Xeon), summing to 73 s.", "r²SCAN+rVV10 single point with band energies (12 atoms, 32 k-points, bands at 2 k-points): 8 s on 4 vCPUs (Intel Xeon).", "BoltzTraP2, band interpolation and Boltzmann transport (12 atoms, 7 bands, 693 irreducible k-points): 21 s on 4 vCPUs (AMD EPYC).", "Together these used 21 vCPU-minutes."]}}